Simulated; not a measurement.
{"formula": "FePCl8", "space_group": "Pbcm", "property": "Bader charges", "method": {"name": "r²SCAN+U+rVV10 (U = 2.5 eV on Fe), with Bader's analysis of the density", "program": "our DFT code", "known_error": "In our tests on over 100 crystals, our DFT code's and VASP's mean charges of an element differed by 0.01 e in the median, and by about 0.3 e at most, in perchlorates, where our DFT code's match a calculation with all the electrons."}, "notes": ["Sites are numbered by element in the order of the structure's list, and are given only where an element's atoms differ by 0.05 e or more.", "A Bader charge is not an oxidation state: in a salt it's usually smaller, and in an alloy it also counts how the atoms share the space.", "Our own script averages the atoms' charges, and gives any maximum of the density on a bond between two like atoms of a non-metal or metalloid to those atoms.", "The remaining notes are on the crystal's structure and ground state.", "In our tests on five chlorides and bromides, the gap in r²SCAN with a U was up to 1.5 eV too narrow.", "r²SCAN+U+rVV10 can choose the wrong magnetic order, or give one to a crystal that really has none."], "structure": {"cell": {"a": 5.981, "b": 13.582, "c": 13.644}, "sites": [["Fe", "4d", 0.2479, 0.0247, 0.25], ["P", "4c", 0.5453, 0.25, 0], ["Cl", "4d", 0.183, 0.1862, 0.25], ["Cl", "4d", 0.3885, 0.501, 0.25], ["Cl", "8e", 0.114, 0.5405, 0.6142], ["Cl", "8e", 0.2631, 0.7018, 0.1053], ["Cl", "8e", 0.3537, 0.144, 0.5467]], "relaxed_in": "r²SCAN+U+rVV10 (U = 2.5 eV on Fe)", "starting_structure": "a calculated one from the Materials Project"}, "values": {"mean_charges_e": {"Fe": 1.61, "P": 2.96, "Cl": -0.57}, "charges_of_unlike_sites_e": {"Cl1": -0.62, "Cl2": -0.6, "Cl3": -0.61, "Cl4": -0.54, "Cl5": -0.53}, "mean_basin_volumes_Å3": {"Fe": 11.1, "P": 5.8, "Cl": 31.9}}, "ground_state": {"method": "r²SCAN+U+rVV10", "program": "our DFT code", "energy_above_hull_meV_per_atom": 0, "magnetic_order": "antiferromagnetic"}, "run_times": {"this_property": ["Our DFT code, r²SCAN+U+rVV10 single point with Bader charges (40 atoms, 32 k-points, spin-polarised): 4.2 min on 16 vCPUs (Intel Xeon)."]}}